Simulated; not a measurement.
{"formula": "La6GeP2Te3", "space_group": "C2/m", "property": "plasma frequency and Fermi velocity", "method": {"name": "r²SCAN+rVV10", "program": "The DFT code and BoltzTraP2 26.3.1", "known_error": "In our tests on 28 metals, its plasma frequencies missed the measured ones by 13% in the median and were mostly too high, most of all in the magnets Fe and FeSn, at 1.7 and 2.6 times the measured."}, "notes": ["BoltzTraP2 interpolated the bands from 1171 irreducible k-points. The sums over the Fermi surface are at 300 K, without spin–orbit coupling. The plasma frequency is Drude's, unscreened. All electrons are taken to have one mean free path λ, which isn't calculated. Correlations that make electrons heavier are left out."], "values": {"plasma_frequency_eV": 3.16, "rms_fermi_velocity_1e5_m_per_s": 5.54, "resistivity_times_mean_free_path_1e-16_ohm_m2": 28.3, "lowest_plasma_frequency_eV": 2.69, "highest_plasma_frequency_eV": 3.46, "resistivity_times_mean_free_path_along_best_axis_1e-16_ohm_m2": 24.1, "resistivity_times_mean_free_path_along_worst_axis_1e-16_ohm_m2": 36.4}, "structure": {"cell": {"a": 19.544, "b": 4.402, "c": 8.998, "beta": 105.1}, "sites": [["La", "4i", 0.1611, 0, 0.1015], ["La", "4i", 0.1737, 0, 0.5657], ["La", "4i", 0.4931, 0, 0.7634], ["Ge", "2a", 0, 0, 0], ["P", "4i", 0.3321, 0, 0.6646], ["Te", "2c", 0, 0, 0.5], ["Te", "4i", 0.3334, 0, 0.1677]], "relaxed_in": "r²SCAN+rVV10", "starting_structure": "a calculated one from the Alexandria database"}, "ground_state": {"method": "r²SCAN+rVV10", "program": "dft", "energy_above_hull_meV_per_atom": 2, "magnetic_order": "none"}, "notes_on_the_results": {"notes": ["The plasma frequency is 3.46 eV along b, 3.29 at 16° from [101] and 2.69 at 25° from [10−1], with a root mean square of 3.16. On their own k-mesh, these sums have 0.39 states per eV and atom at the Fermi level.", "The resistivity times λ is 24.1 × 10⁻¹⁶ Ω m² along b, 26.9 at 19° from [101] and 36.4 at 22° from [10−1], with a harmonic mean of 28.3."]}, "run_times": {"this_property": ["r²SCAN+rVV10 single point with band energies, 7 runs (12 atoms, 135 k-points): from 16 s (bands at 69 k-points) to 83 s (bands at 1,171 k-points) on 16 vCPUs (AMD EPYC), summing to 4.4 min.", "BoltzTraP2, band interpolation and Boltzmann transport, 4 runs (12 atoms, 4 bands): from 2 s (69 irreducible k-points) to 6 s (1,171 irreducible k-points) on 4 vCPUs (Intel Xeon), summing to 13 s.", "Together these used 72 vCPU-minutes."]}}